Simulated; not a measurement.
{"title": "Infrared bands before and after a step. Later ligand exchange, on amorphous InGaZnO₄ with 6.9 OH per nm²: first SiH₃(NiPr₂) binds at O–H and loses NiPr₂ as HNiPr₂; and in this step the grafted group loses H as H₂ to another O–H", "sort": "later ligand exchange", "process": "Steps of this sort occur in a precursor's half-cycle of atomic layer deposition. These molecules and this surface are one of many combinations that were calculated for comparison, and need not be a working process.", "equation": "O–H* + O–SiH₃* → (O)₂SiH₂* + H₂", "notation": "A star marks what is bound to the surface. The atoms before a grafted atom count the surface's hydrogens that its ligands have taken, and it may be bonded to more. NiPr₂ is diisopropylamido.", "surface": "amorphous InGaZnO₄ with 6.9 OH per nm², carrying the product of O–H* + SiH₃(NiPr₂) → O–SiH₃* + HNiPr₂. Its Si atom is bonded to one O of the face's own", "molecules": ["SiH₃(NiPr₂), (diisopropylamino)silane (DIPAS)", "H₂, hydrogen"], "series": [{"series": "on several surfaces: first SiH₃(NiPr₂) binds at X–H and loses NiPr₂ as HNiPr₂; and in this step the grafted group loses H as H₂ to another X–H", "what_changes": "the surface", "here": "amorphous InGaZnO₄ with 6.9 OH per nm²"}], "method": {"structures": "The slab was cut from a glass that the learned potential PET-MAD-S 1.6 quenched from the melt, and that r²SCAN+rVV10 relaxed to zero stress. Its lower part is held, and carries three split water molecules. That potential placed the water, and annealed the slab, and r²SCAN+rVV10 then chose among several forms. This is one patch of 1.2 nm² of one glass, whose sites differ from each other and from other patches'. A learned potential (or in a few steps a rule) proposed the step's product, and r²SCAN+rVV10 in our DFT code relaxed it and the surface before the step. Lower forms may exist. The periodic cell is 10.83 by 10.76 Å at 88°, with about 10 Å of vacuum along z. For this record each method relaxed all but the 49 held atoms again, in that same cell, by our quasi-Newton optimiser on VASP's forces, to 0.015 eV/Å unless a doubt says otherwise.", "dft": "Plane-wave PAW DFT in VASP 6.6.1, with a cutoff of 520 eV, the Γ point alone, Gaussian smearing of 0.01 eV, a dipole correction, and no spin unless a note says so. A value is r²SCAN+rVV10's unless it names another method.", "vibrations": "Each method's force constants are from central differences of its forces, at ±0.03 Å, or ±0.015 Å for an H on C, N, O, F or another H. Only the atoms whose positions are listed move: the added and the reacting groups, some other groups whose bond to H the step stretches, shortens or turns, and some of the atoms that hold them. The others are held in place, and atoms that a translation of the slab relates share their constants.", "bands": "A band gathers nearby modes with one assignment, and gives their summed intensity and their mean wavenumber, weighted by the intensities of r²SCAN+rVV10's modes. Another method's modes, and those with every moving H replaced by D, are matched by overlap, and left out where that is poor. Modes under 300 cm⁻¹ aren't given, nor the slab's own, nor most that are dark because like groups move out of phase. A band's coupling is the kinetic energy that the held neighbours would have as free masses, as a share of its own. It's stated from 4%, where the band is less sure, and the band is left out from 8%, or from 30% for a ligand's own motion. Some that are given still lie among the slab's own phonons, and would mix with them.", "assignments": "Our code makes the assignments, by each bond's share of the potential energy and the bends' kinetic energies. Shares are rough for bends, and for bonds in a ring or a bridge, so a name with a share under half is unsure too. “On” lists a group's bonded neighbours, and a dash says nothing of a bond's order. Symmetric and antisymmetric compare a bridge's bonds to like atoms, and otherwise the like bonds of the atom that is named first. A skeletal bend changes the directions of the named atom's bonds to heavy atoms. Its share is scaled down above 1100 cm⁻¹, where such motion is mostly recoil. A group is called hydrogen-bonded if its H points towards a C, N, O or F within 2.2 Å, and weakly so within 2.6 Å. Those limits are 2.3 and 2.9 Å for a heavier chalcogen or halogen, and 1.8 and 2.05 Å for a hydride. A force constant is the Cartesian one between the bond's two atoms, along the bond, and not a valence one.", "intensities": "An intensity is the usual double-harmonic one, per mole of cells, for only the named directions of the field. The normal one is from the slope of the whole cell's dipole, so it includes the slab's screening, and is that for a field in the vacuum. That slope is found from the forces in fields of ±0.1 V/Å in PBEsol, and otherwise from the displacements. The in-plane one sums both directions, from PBEsol's Born charges by perturbation theory, with no dipole correction. These are rough on so few k-points, and what their sum misses zero by is taken off the slab's own heavy atoms. ", "anharmonicity": "“With anharmonicity” is an estimate for stretches of H, which takes each bond as a Morse oscillator whose exponent is from DFT's forces at ±0.06 Å, with one exponent for all of a carbon's H. It's rough for hydrogen-bonded groups."}, "known_errors": ["Against 27 measured bands of groups on oxides and nitrides, mostly as powders or films, r²SCAN+rVV10's wavenumbers (with anharmonicity for stretches of H, and otherwise harmonic) are a median 1.5% off, or 27 cm⁻¹, with 11 too high. 25 are within 6%, and the worst is 9% off. Of 24 differences of 20 cm⁻¹ or more between like bands, 19 have the right sign, and their median error is 60%. 2 more measured bands couldn't be matched with a calculated one. 1 hadn't finished, and couldn't turn the verdict. That missed our marks, which were a median of 2.5%, nine in ten within 6%, four signs in five, and differences to 50%.", "Intensities weren't checked on surfaces. In 21 measured bands of 8 small gases, r²SCAN+rVV10's are a median 18% off, and lie between 0.7 and 1.6 times the measured ones, which are themselves unsure by 10 to 20%.", "On 10 structures, letting one more shell of atoms move moved the bands above 1200 cm⁻¹ by a median of under 0.1% (at most 0.9%), and moved or split the lower ones by a median 0.7% (at most 7.4%). The former's intensities of over 10 km/mol changed by a median of under 1% (at most 87%).", "On 10 structures, a cutoff of 800 eV with finer grids (or on a metal a finer k-mesh and semicore shells) moved the bands above 1200 cm⁻¹ by a median 0.4% (at most 0.9%), and moved or split the lower ones by a median 0.2% (at most 2.1%). The former's intensities of over 10 km/mol changed by a median 3% (at most 25%).", "Wavenumbers are unscaled, and are for this one structure at rest, with its periodic images moving in phase. Overtones, Fermi resonances, line widths, temperature, other conformers and sites, and coupling to groups that are held are all left out."], "before_the_step": {"moving_atoms": "Ga₂SiH₆O₄", "modes_given": "19 of 39", "bands": [{"assignment": "O–H stretch of OH on Ga", "at": "O97", "modes": 1, "harmonic_per_cm": {"r²SCAN+rVV10": 3804, "rev-vdW-DF2": 3671, "PBEsol": 3705}, "with_anharmonicity_per_cm": 3619, "harmonic_with_D_per_cm": 2769, "bond_Å": {"r²SCAN+rVV10": 0.962, "rev-vdW-DF2": 0.973, "PBEsol": 0.972}, "force_constant_eV_per_Å2": 50.0}, {"assignment": "O–H stretch of weakly hydrogen-bonded OH on two Zn", "at": "O61", "modes": 1, "harmonic_per_cm": {"r²SCAN+rVV10": 3694, "rev-vdW-DF2": 3494, "PBEsol": 3484}, "with_anharmonicity_per_cm": 3499, "harmonic_with_D_per_cm": 2689, "bond_Å": {"r²SCAN+rVV10": 0.969, "rev-vdW-DF2": 0.983, "PBEsol": 0.985}, "force_constant_eV_per_Å2": 46.9, "hydrogen_bond": "2.32 Å from H to O"}, {"assignment": "O–H stretch of weakly hydrogen-bonded OH on Ga and In", "at": "O76", "modes": 1, "harmonic_per_cm": {"r²SCAN+rVV10": 3672, "rev-vdW-DF2": 3545, "PBEsol": 3514}, "with_anharmonicity_per_cm": 3468, "harmonic_with_D_per_cm": 2674, "bond_Å": {"r²SCAN+rVV10": 0.968, "rev-vdW-DF2": 0.979, "PBEsol": 0.982}, "force_constant_eV_per_Å2": 46.3, "hydrogen_bond": "1.83 Å from H to H"}, {"assignment": "Si–H stretch of SiH₃ on O", "at": "Si105", "modes": 1, "harmonic_per_cm": {"r²SCAN+rVV10": 2231, "rev-vdW-DF2": 2162, "PBEsol": 2156}, "with_anharmonicity_per_cm": 2153, "harmonic_with_D_per_cm": 1606, "normal_intensity_km_per_mol": {"r²SCAN+rVV10": 35, "rev-vdW-DF2": 35, "PBEsol": 43}, "in_plane_intensity_km_per_mol": {"PBEsol": 38}, "bond_Å": {"r²SCAN+rVV10": 1.48, "rev-vdW-DF2": 1.491, "PBEsol": 1.496}, "force_constant_eV_per_Å2": 16.8}, {"assignment": "Si–H stretch of SiH₃ on O", "at": "Si105", "modes": 1, "harmonic_per_cm": {"r²SCAN+rVV10": 2166, "rev-vdW-DF2": 2105, "PBEsol": 2115}, "with_anharmonicity_per_cm": 2090, "harmonic_with_D_per_cm": 1555, "normal_intensity_km_per_mol": {"r²SCAN+rVV10": 32, "rev-vdW-DF2": 27, "PBEsol": 20}, "in_plane_intensity_km_per_mol": {"PBEsol": 57}, "bond_Å": {"r²SCAN+rVV10": 1.493, "rev-vdW-DF2": 1.502, "PBEsol": 1.504}, "force_constant_eV_per_Å2": 15.6}, {"assignment": "Si–H stretch of SiH₃ on O", "at": "Si105", "modes": 1, "harmonic_per_cm": {"r²SCAN+rVV10": 2123, "rev-vdW-DF2": 2063, "PBEsol": 2039}, "with_anharmonicity_per_cm": 2045, "harmonic_with_D_per_cm": 1526, "normal_intensity_km_per_mol": {"r²SCAN+rVV10": 1.9, "rev-vdW-DF2": 1.2, "PBEsol": 0.3}, "in_plane_intensity_km_per_mol": {"PBEsol": 480}, "bond_Å": {"r²SCAN+rVV10": 1.499, "rev-vdW-DF2": 1.508, "PBEsol": 1.517}, "force_constant_eV_per_Å2": 14.6}, {"assignment": "Si–O stretch of O on Ga and Si", "at": "O66", "share_percent": 61, "mixed_with": "Ga–O stretch of O on Ga and Si (20%)", "modes": 1, "harmonic_per_cm": {"r²SCAN+rVV10": 1019, "rev-vdW-DF2": 968, "PBEsol": 981}, "harmonic_with_D_per_cm": 1008, "bond_Å": {"r²SCAN+rVV10": 1.62, "rev-vdW-DF2": 1.639, "PBEsol": 1.632}, "force_constant_eV_per_Å2": 28.8}, {"assignment": "umbrella of SiH₃ on O", "at": "Si105", "share_percent": 68, "mixed_with": "antisymmetric deformation of SiH₃ on O (27%)", "modes": 1, "harmonic_per_cm": {"r²SCAN+rVV10": 978, "rev-vdW-DF2": 946, "PBEsol": 926}}, {"assignment": "bend of OH on Ga and In", "at": "O76", "share_percent": 44, "mixed_with": "antisymmetric deformation of SiH₃ on O (34%)", "modes": 2, "harmonic_per_cm": {"r²SCAN+rVV10": 974, "rev-vdW-DF2": 941, "PBEsol": 941}, "range_per_cm": [971, 1003], "by_field_per_cm": {"normal": 995, "in_plane": 974}, "harmonic_with_D_per_cm": 719}, {"assignment": "antisymmetric deformation of SiH₃ on O", "at": "Si105", "modes": 1, "harmonic_per_cm": {"r²SCAN+rVV10": 934, "rev-vdW-DF2": 910, "PBEsol": 880}, "harmonic_with_D_per_cm": 678, "normal_intensity_km_per_mol": {"r²SCAN+rVV10": 1.8, "rev-vdW-DF2": 2.9, "PBEsol": 0.0}}, {"assignment": "bend of OH on two Zn", "at": "O61", "share_percent": 63, "mixed_with": "bend of OH on Ga (34%)", "modes": 1, "harmonic_per_cm": {"r²SCAN+rVV10": 856, "rev-vdW-DF2": 893, "PBEsol": 898}}, {"assignment": "bend of OH on Ga", "at": "O97", "share_percent": 64, "mixed_with": "bend of OH on two Zn (35%)", "modes": 1, "harmonic_per_cm": {"r²SCAN+rVV10": 815, "rev-vdW-DF2": 825, "PBEsol": 824}}, {"assignment": "rock of SiH₃ on O", "at": "Si105", "share_percent": 74, "modes": 2, "harmonic_per_cm": {"r²SCAN+rVV10": 730, "rev-vdW-DF2": 703, "PBEsol": 694}, "range_per_cm": [720, 742], "by_field_per_cm": {"normal": 736, "in_plane": 728}, "harmonic_with_D_per_cm": 560}, {"assignment": "bend of OH on two Zn", "at": "O61", "coupling_percent": 6, "modes": 1, "harmonic_per_cm": {"r²SCAN+rVV10": 700, "rev-vdW-DF2": 727, "PBEsol": 733}, "harmonic_with_D_per_cm": 515, "normal_intensity_km_per_mol": {"r²SCAN+rVV10": 1.2, "rev-vdW-DF2": 4.2, "PBEsol": 2.5}}, {"assignment": "Ga–O stretch of OH on Ga", "at": "O97", "modes": 1, "harmonic_per_cm": {"r²SCAN+rVV10": 623, "rev-vdW-DF2": 587, "PBEsol": 594}, "bond_Å": {"r²SCAN+rVV10": 1.821, "rev-vdW-DF2": 1.837, "PBEsol": 1.827}, "force_constant_eV_per_Å2": 16.7}, {"assignment": "Ga–O stretch of O on Ga and Si", "at": "O66", "share_percent": 67, "mixed_with": "Si–O stretch of O on Ga and Si (16%)", "modes": 1, "harmonic_per_cm": {"r²SCAN+rVV10": 518, "rev-vdW-DF2": 502, "PBEsol": 504}, "harmonic_with_D_per_cm": 477, "bond_Å": {"r²SCAN+rVV10": 1.794, "rev-vdW-DF2": 1.806, "PBEsol": 1.796}, "force_constant_eV_per_Å2": 17.7}, {"assignment": "bend of OH on Ga and In", "at": "O76", "coupling_percent": 5, "modes": 1, "harmonic_per_cm": {"r²SCAN+rVV10": 417, "rev-vdW-DF2": 399, "PBEsol": 413}, "harmonic_with_D_per_cm": 308}], "strongest_left_out_for_their_coupling": ["Ga–O stretch of OH on Ga and In", "antisymmetric Zn–O stretch of OH on two Zn", "In–O stretch of OH on Ga and In", "symmetric Zn–O stretch of OH on two Zn"], "positions_Å": "O61 2.94 8.70 14.52; O66 7.19 5.84 16.43; O76 3.62 3.13 15.04; Ga81 8.50 6.37 15.33; Ga83 6.94 9.26 14.35; O97 5.71 9.43 15.68; H98 5.68 10.32 16.03; H99 3.50 8.84 15.29; H104 3.81 3.80 15.72; Si105 5.58 6.06 16.46; H106 4.93 4.75 16.80; H107 5.03 6.48 15.14; H108 5.15 7.02 17.50"}, "after_the_step": {"moving_atoms": "Ga₂SiH₄O₄", "modes_given": "14 of 33", "bands": [{"assignment": "O–H stretch of OH on two Zn", "at": "O61", "share_percent": 80, "mixed_with": "O–H stretch of OH on Ga and In (20%)", "modes": 1, "harmonic_per_cm": {"r²SCAN+rVV10": 3769, "rev-vdW-DF2": 3638, "PBEsol": 3649}, "with_anharmonicity_per_cm": 3580, "harmonic_with_D_per_cm": 2744, "bond_Å": {"r²SCAN+rVV10": 0.964, "rev-vdW-DF2": 0.975, "PBEsol": 0.975}, "force_constant_eV_per_Å2": 49.0}, {"assignment": "O–H stretch of OH on Ga and In", "at": "O76", "share_percent": 80, "mixed_with": "O–H stretch of OH on two Zn (20%)", "modes": 1, "harmonic_per_cm": {"r²SCAN+rVV10": 3768, "rev-vdW-DF2": 3635, "PBEsol": 3667}, "with_anharmonicity_per_cm": 3581, "harmonic_with_D_per_cm": 2743, "bond_Å": {"r²SCAN+rVV10": 0.965, "rev-vdW-DF2": 0.976, "PBEsol": 0.975}, "force_constant_eV_per_Å2": 48.8}, {"assignment": "Si–H stretch of SiH₂ on two O", "at": "Si105", "modes": 1, "harmonic_per_cm": {"r²SCAN+rVV10": 2212, "rev-vdW-DF2": 2147, "PBEsol": 2141}, "with_anharmonicity_per_cm": 2134, "harmonic_with_D_per_cm": 1591, "normal_intensity_km_per_mol": {"r²SCAN+rVV10": 110, "rev-vdW-DF2": 96, "PBEsol": 91}, "in_plane_intensity_km_per_mol": {"PBEsol": 4.1}, "bond_Å": {"r²SCAN+rVV10": 1.483, "rev-vdW-DF2": 1.493, "PBEsol": 1.498}, "force_constant_eV_per_Å2": 16.3}, {"assignment": "Si–H stretch of SiH₂ on two O", "at": "Si105", "modes": 1, "harmonic_per_cm": {"r²SCAN+rVV10": 2112, "rev-vdW-DF2": 2045, "PBEsol": 2038}, "with_anharmonicity_per_cm": 2030, "harmonic_with_D_per_cm": 1518, "normal_intensity_km_per_mol": {"r²SCAN+rVV10": 14, "rev-vdW-DF2": 12, "PBEsol": 11}, "in_plane_intensity_km_per_mol": {"PBEsol": 360}, "bond_Å": {"r²SCAN+rVV10": 1.499, "rev-vdW-DF2": 1.51, "PBEsol": 1.515}, "force_constant_eV_per_Å2": 14.5}, {"assignment": "scissor of SiH₂ on two O", "at": "Si105", "modes": 1, "harmonic_per_cm": {"r²SCAN+rVV10": 997, "rev-vdW-DF2": 961, "PBEsol": 946}, "harmonic_with_D_per_cm": 723}, {"assignment": "antisymmetric Si–O stretch of O on Ga and Si", "at": "O66 O97", "share_percent": 56, "mixed_with": "Ga–O stretch of O on Ga and Si (23%)", "modes": 1, "harmonic_per_cm": {"r²SCAN+rVV10": 979, "rev-vdW-DF2": 939, "PBEsol": 948}, "harmonic_with_D_per_cm": 968, "normal_intensity_km_per_mol": {"r²SCAN+rVV10": 0.2, "rev-vdW-DF2": 0.0, "PBEsol": 0.9}, "bond_Å": {"r²SCAN+rVV10": 1.63, "rev-vdW-DF2": 1.646, "PBEsol": 1.641}, "force_constant_eV_per_Å2": 26.1}, {"assignment": "bend of OH on Ga and In", "at": "O76", "share_percent": 48, "mixed_with": "Si–O stretch of O on Ga and Si (26%)", "modes": 1, "harmonic_per_cm": {"r²SCAN+rVV10": 958, "rev-vdW-DF2": 927, "PBEsol": 927}}, {"assignment": "symmetric Si–O stretch of O on Ga and Si", "at": "O66 O97", "share_percent": 43, "mixed_with": "bend of OH on Ga and In (21%); Ga–O stretch of O on Ga and Si (18%)", "modes": 1, "harmonic_per_cm": {"r²SCAN+rVV10": 954, "rev-vdW-DF2": 917, "PBEsol": 923}, "harmonic_with_D_per_cm": 954, "bond_Å": {"r²SCAN+rVV10": 1.629, "rev-vdW-DF2": 1.644, "PBEsol": 1.639}, "force_constant_eV_per_Å2": 26.4}, {"assignment": "wag of SiH₂ on two O", "at": "Si105", "share_percent": 54, "mixed_with": "antisymmetric Si–O stretch of O on Ga and Si (28%)", "modes": 1, "harmonic_per_cm": {"r²SCAN+rVV10": 938, "rev-vdW-DF2": 899, "PBEsol": 890}, "normal_intensity_km_per_mol": {"r²SCAN+rVV10": 0.8, "rev-vdW-DF2": 0.2, "PBEsol": 0.0}}, {"assignment": "bend of OH on two Zn", "at": "O61", "share_percent": 73, "modes": 1, "harmonic_per_cm": {"r²SCAN+rVV10": 772, "rev-vdW-DF2": 759, "PBEsol": 749}}, {"assignment": "twist of SiH₂ on two O", "at": "Si105", "share_percent": 76, "mixed_with": "bend of OH on two Zn (16%)", "modes": 1, "harmonic_per_cm": {"r²SCAN+rVV10": 747, "rev-vdW-DF2": 713, "PBEsol": 700}, "harmonic_with_D_per_cm": 547}, {"assignment": "rock of SiH₂ on two O", "at": "Si105", "share_percent": 47, "mixed_with": "skeletal bend at SiH₂ on two O (31%)", "modes": 1, "harmonic_per_cm": {"r²SCAN+rVV10": 692, "rev-vdW-DF2": 666, "PBEsol": 661}}, {"assignment": "Ga–O stretch of O on Ga and Si", "at": "O66 O97", "share_percent": 73, "mixed_with": "Si–O stretch of O on Ga and Si (19%)", "modes": 2, "harmonic_per_cm": {"r²SCAN+rVV10": 553, "rev-vdW-DF2": 527, "PBEsol": 535}, "range_per_cm": [536, 562], "by_field_per_cm": {"normal": 549, "in_plane": 554}, "harmonic_with_D_per_cm": 520, "bond_Å": {"r²SCAN+rVV10": 1.803, "rev-vdW-DF2": 1.813, "PBEsol": 1.802}, "force_constant_eV_per_Å2": 17.1}], "strongest_left_out_for_their_coupling": ["Ga–O stretch of OH on Ga and In", "symmetric Zn–O stretch of OH on two Zn", "In–O stretch of OH on Ga and In", "bend of OH on two Zn", "antisymmetric Zn–O stretch of OH on two Zn", "bend of OH on Ga and In"], "positions_Å": "O61 2.88 8.67 14.48; O66 7.01 6.33 16.21; O76 3.59 3.20 15.04; Ga81 8.45 6.43 15.15; Ga83 7.10 9.18 14.29; O97 6.46 8.99 15.98; H99 3.28 8.66 15.35; H104 3.66 3.98 15.61; Si105 6.05 7.58 16.67; H106 6.13 7.74 18.14; H107 4.65 7.21 16.29"}, "difference_spectrum": {"about": "r²SCAN+rVV10's harmonic spectrum of the moving groups alone, after the step less before, for a field along the normal, with Gaussian lines 20 cm⁻¹ wide at half height. These are its largest peaks above 1080 cm⁻¹ that come from the bands given, each as the km/mol of one line of the same height. A band that only shifts makes a loss beside a gain, though one of the two can be too low or too weak to be listed. Gases aren't included. Nor are any groups that were held, whose intensities can change by as much or more, as an adsorbate screens or turns them.", "peaks": [{"per_cm": 3804, "mostly": "O–H stretch of OH on Ga"}, {"per_cm": 3769, "mostly": "O–H stretch of OH on two Zn"}, {"per_cm": 3673, "mostly": "O–H stretch of weakly hydrogen-bonded OH on Ga and In"}, {"per_cm": 2234, "mostly": "Si–H stretch of SiH₃ on O"}, {"per_cm": 2212, "mostly": "Si–H stretch of SiH₂ on two O"}, {"per_cm": 2166, "mostly": "Si–H stretch of SiH₃ on O"}, {"per_cm": 2111, "mostly": "Si–H stretch of SiH₂ on two O"}], "held_groups": "By PBEsol's forces in fields of ±0.1 V/Å, and with each bond as a local mode, the held bonds' stretches' summed normal intensity goes from 57 to 60 km/mol for 4 O–H."}, "run_times": ["r²SCAN+rVV10 relaxation in VASP, after a rough warm-up in PBEsol, 2 runs (106 to 108 atoms): 2,709 to 4,025 s each on 32 vCPUs (AMD EPYC).", "r²SCAN+rVV10 force constants and dipole derivatives by finite differences in VASP, after a rough warm-up in PBEsol, 10 runs (106 to 108 atoms): 2,234 to 9,717 s each on 32 vCPUs (AMD EPYC, Intel Xeon).", "rev-vdW-DF2 relaxation in VASP, after a rough warm-up in PBEsol, 2 runs (106 to 108 atoms): 3,934 to 4,394 s each on 16 vCPUs (AMD EPYC).", "rev-vdW-DF2 force constants and dipole derivatives by finite differences in VASP, after a rough warm-up in PBEsol, 9 runs (106 to 108 atoms): 1,850 to 10,490 s each on 16 vCPUs (AMD EPYC).", "PBEsol relaxation in VASP, after a rough warm-up in PBEsol, 2 runs (106 to 108 atoms): 1,260 to 1,842 s each on 16 vCPUs (AMD EPYC, Intel Xeon).", "PBEsol force constants and dipole derivatives by finite differences in VASP, after a rough warm-up in PBEsol, 9 runs (106 to 108 atoms): 998 to 6,429 s each on 16 vCPUs (AMD EPYC, Intel Xeon).", "PBEsol Born charges by perturbation theory in VASP, after a rough warm-up in PBEsol, 2 runs (106 to 108 atoms): 8,778 to 10,845 s each on 16 vCPUs (AMD EPYC).", "PBEsol forces in two fields along the normal in VASP, after a rough warm-up in PBEsol, 2 runs (106 to 108 atoms): 733 to 1,297 s each on 16 vCPUs (AMD EPYC)."]}